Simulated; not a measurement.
{"material": "amorphous Hf₆₉Zr₁₆Mg₁₅ oxide", "family": "amorphous high-κ oxides", "design": {"base": "Hf", "second": "Zr", "second_percent": 16, "third": "Mg", "third_percent": 15, "fourth": null, "fourth_percent": 0, "nitrogen": 0}, "nominal_atomic_percent": {"Hf": 24.21, "Mg": 5.26, "O": 64.91, "Zr": 5.61}, "method": "The learned potential PET-MAD-S 1.6 cooled 6 melts of about 99 atoms (starting temperature 4000 to 4400 K) at 87 to 98 K/ps, with its pressure corrected to DFT's, to 45% of their starting temperature, and then to 300 K in a few ps. r²SCAN+rVV10 then relaxed each glass's atoms and volume at 0 K. Springs kept the hot anions from pairing. So fast a quench leaves more disorder than a real glass has, and the composition may really crystallise or unmix. VASP then calculated the cells in r²SCAN+rVV10 at one k-point, without spin. A cell counts as relaxed if no force is over 0.15 eV/Å. A learned potential proposes how the ions follow a strain or a field, and directions in which it slides are pinned. That can leave one cell's modulus a fifth too high. The moduli are Voigt's averages, an upper bound. Neighbours are counted within 1.32 times the cation's usual distance to its three nearest anions, and their means are over the cations. The mean bond length averages each kind of bond's median. The formation energy is from the elements' crystals and molecules, whose runs had their own cutoff and k-meshes, with no correction. The electrons' responses are plain r²SCAN's. The spectrum is of independent electrons on a finer mesh, with the empty bands raised by HSE06's shift. Tauc's line is fitted where α is 30,000 to 200,000 per cm, and no gap is given where it ends well below the cells' lowest transitions. The index is at 633 nm, from ε∞ in a finite field, with that spectrum's dispersion.", "check_against_measurements": {"summary": "Against measurements on dense films and bulk glasses of oxides and oxynitrides, this method's mean error, and its root-mean-square error in a change, were: density 1% low and 5% (45 cases); Young's modulus 18% low and 21% (29 cases); index 1% high and 3% (34 cases); dielectric constant κ 3% low and 37% (76 cases); Tauc gap 13% low and 23% (31 cases, and 1 with no value). Over amorphous materials of all sorts, they were 1% high and 2% for 50 bond lengths, and 1% high and 13% for 53 coordination numbers. No formation energy or thermal conductivity was compared.", "properties": {"density": {"bar": "met", "least_change_taken_as_resolved": "12%"}, "Young's modulus": {"bar": "missed, with an error in a change of 21% (23% among films), against a bar of 11% and 64% for predicting no change", "least_change_taken_as_resolved": "26%"}, "refractive index": {"bar": "missed, with an error in a change of 4.1% among films, against a bar of 3.5% and 19% for predicting no change", "least_change_taken_as_resolved": "7%"}, "dielectric constant κ": {"bar": "missed, with an error in a change of 37% (45% among films), against a bar of 15% and 90% for predicting no change", "least_change_taken_as_resolved": "57%"}, "Tauc gap": {"bar": "missed, with an error in a change of 23%, against a bar of 9% and 39% for predicting no change", "least_change_taken_as_resolved": "26%"}, "mean bond length": {"bar": "missed, with an error in a change of 2.7% among films, against a bar of 2% and 22% for predicting no change", "least_change_taken_as_resolved": "4%"}, "mean coordination number": {"bar": "missed, with an error in a change of 13% (15% among films), against a bar of 10% and 69% for predicting no change", "least_change_taken_as_resolved": "17%"}}}, "density_g_per_cm3": {"mean": 8.257, "standard_error": 0.072, "cells": 6}, "youngs_modulus_gpa": {"mean": 148.539, "standard_error": 4.994, "cells": 6}, "refractive_index": {"mean": 2.082, "standard_error": 0.013, "cells": 4}, "static_dielectric_constant": {"mean": 19.554, "standard_error": 0.815, "cells": 4}, "tauc_gap_ev": {"mean": 5.402, "standard_error": 0.049, "cells": 4}, "mean_coordination": {"mean": 6.282, "standard_error": 0.076, "cells": 6}, "mean_bond_length_angstrom": {"mean": 2.102, "standard_error": 0.004, "cells": 6}, "formation_energy_ev_per_atom": {"mean": -3.64, "standard_error": 0.004, "cells": 6}, "reuss_lower_bound_on_youngs_modulus_gpa": 136.229, "neighbours": {"Hf": {"O": {"number": 6.486, "median_distance_angstrom": 2.106}}, "Mg": {"O": {"number": 5.29, "median_distance_angstrom": 2.057}}, "O": {"Hf": {"number": 2.413, "median_distance_angstrom": 2.106}, "Mg": {"number": 0.424, "median_distance_angstrom": 2.057}, "Zr": {"number": 0.556, "median_distance_angstrom": 2.119}}, "Zr": {"O": {"number": 6.324, "median_distance_angstrom": 2.119}}}, "spectrum": {"note": "Near and below the gap it includes the defect states that so fast a quench leaves.", "photon_energy_ev": [4.4, 4.9, 5.4, 5.9, 6.4, 6.9, 7.4, 7.9, 8.4], "epsilon_2": [0.0, 0.0, 0.041, 0.367, 1.283, 2.63, 4.006, 5.033, 5.472]}, "notes_on_the_results": {"remarks": ["HSE06's highest filled and lowest empty levels at Γ, which may be a defect's, lie 5.33, 5.16, 5.36, 5.52 eV apart in the cells. It puts the six levels on each side of the gap 1.13 eV further apart, on average, than r²SCAN does.", "Tauc's line is fitted to the cells' mean r²SCAN spectrum of independent electrons, raised by that much, where α is 30,000 to 200,000 cm⁻¹. α first reaches 10,000 cm⁻¹ at 5.55 eV and 100,000 cm⁻¹ at 6.25 eV.", "The cells' own indices are 2.090, 2.090, 2.105, 2.043, and those cells' mean density is 8.301 g/cm³."]}, "run_times": ["melt and quench on the learned potential PET-MAD-S 1.6 (with VASP's single points, to correct its pressure), 6 runs (97 to 100 atoms): 6,415 to 7,877 s each on 4 vCPUs (AMD EPYC).", "r²SCAN+rVV10 relaxation in VASP, 6 runs (97 to 100 atoms): 272 to 3,573 s each on 16 vCPUs (AMD EPYC, Intel Xeon).", "r²SCAN response to a field in VASP, 4 runs (97 to 100 atoms): 842 to 1,809 s each on 16 vCPUs (AMD EPYC, Intel Xeon).", "r²SCAN+rVV10 force constants in VASP, 4 runs (97 to 100 atoms): 671 to 1,144 s each on 16 vCPUs (AMD EPYC).", "r²SCAN+rVV10 elastic constants in VASP, 6 runs (97 to 100 atoms): 852 to 1,082 s each on 16 vCPUs (AMD EPYC, Intel Xeon).", "HSE06 levels in VASP, 4 runs (97 to 100 atoms): 255 to 316 s each on 16 vCPUs (AMD EPYC, Intel Xeon).", "r²SCAN optical spectrum in VASP, 4 runs (97 to 100 atoms): 620 to 2,055 s each on 16 vCPUs (AMD EPYC, Intel Xeon)."]}